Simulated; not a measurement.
{"formula": "La3Au3Bi4", "space_group": "I-43d", "property": "point defect", "of": {"defect": "Bi vacancy"}, "method": {"name": "r²SCAN+rVV10 supercell at one k-point, searched from several starting structures in PBEsol, corrected for its size, and set against HSE06's band edges", "program": "VASP 6.6.1, with our DFT code for the band edges and the permittivity, and pydefect 0.10.1 for the correction", "known_error": "Seven anion vacancies' levels were 0.6 eV from measured ones on average; formation energies were 0.5 eV off for Schottky and Frenkel pairs, nearly all in halides, and a like calculation of neutral oxygen vacancies was 0.8 eV off."}, "notes": ["Charges from +3 to −3 were calculated, in a supercell of 60 atoms whose images lie 10.3 Å apart. There, at one mean-value k-point, away from Γ, VASP relaxed 16 defect structures with PBEsol, and then, with r²SCAN+rVV10, the best at each charge that the defect held. A relaxation stops, often at its first step in the second functional, once it is predicted to gain under 4 meV more in the first or 8 meV in the second, and that gain is counted. One that runs out of steps may have up to 50 meV left. The size correction (after Kumagai and Oba) uses a static permittivity of 34.", "The remaining notes are on the crystal's structure and ground state.", "The ground state's band edges weren't searched for again with spin–orbit coupling, so its gap with that may be too wide. The ground state's two gaps alone don't show whether spin–orbit coupling has inverted the bands.", "Without spin–orbit coupling, the gap in r²SCAN+rVV10 of a compound of Pb, Bi or Po can be far wider than the real one, as it is in PbTe and Bi₂Te₃.", "With spin–orbit coupling a gap in r²SCAN+rVV10 is usually too narrow, unless the bands are inverted, so it needn't be nearer the real one than the gap without."], "caution": "Some of these results are doubtful; see the notes after them.", "structure": {"cell": {"a": 10.334}, "sites": [["La", "12a", 0.375, 0, 0.25], ["Au", "12b", 0.875, 0, 0.25], ["Bi", "16c", 0.0874, 0.0874, 0.0874]], "relaxed_in": "r²SCAN+rVV10", "starting_structure": "a calculated one from the Materials Project"}, "values": {"host_band_gap_eV": 0.77, "stable_charges": [1, 0, -1], "transition_levels": [{"charges": "+1/0", "above_valence_band_eV": 0.48, "below_conduction_band_eV": 0.29}, {"charges": "0/-1", "above_valence_band_eV": 0.56, "below_conduction_band_eV": 0.21}], "formation_energy_with_fermi_level_at_valence_band_top_eV": {"+1": 1.49, "0": 1.97, "-1": 2.54, "-2": 3.35, "-3": 4.25}, "formation_energy_with_fermi_level_in_mid_gap_eV": 1.88, "growth_for_these_energies": {"favours_the_defect": "most", "chemical_potentials_from_elements_at_0_K_eV": {"Bi": -0.62}, "in_equilibrium_with": ["solid LaBi from the Materials Project", "solid LaAu₃ from our own calculations"]}, "opposite_growth": {"chemical_potentials_from_elements_at_0_K_eV": {"Bi": 0.0}, "in_equilibrium_with": ["elemental Bi"], "adds_to_formation_energy_eV": 0.62}, "unpaired_electrons": {"+1": 0, "0": 1, "-1": 0}, "capture_of_a_carrier": {"charge_before": 0, "captures": "hole", "zero_phonon_line_eV": 0.48, "relaxation_energy_eV": 0.05, "mean_phonon_energy_meV": null, "huang_rhys_factor": null, "classical_barrier_to_nonradiative_capture_eV": null, "emission_peak_if_radiative_eV": 0.43, "emission_width_at_300_K_eV": 0.12}}, "ground_state": {"method": "r²SCAN+rVV10", "program": "our DFT code", "energy_above_hull_meV_per_atom": 0, "magnetic_order": "none"}, "notes_on_the_results": {"notes": ["Aligned by the mean electrostatic potential, HSE06's valence-band top lies 0.11 eV below r²SCAN+rVV10's, and its conduction-band bottom 0.09 eV above r²SCAN+rVV10's, whose gap is 0.58 eV with the supercell's settings. These values leave out spin–orbit coupling, which narrows the ground state's gap by 0.20 eV. Unless it is said below, a deep level stays put while those edges move, so its depth changes by that edge's shift.", "At a charge of +1, its 3 nearest Au (at first 2.91 Å away) move about 0.05 Å inwards, and its 3 nearest La (at first 3.53 Å away) move about 0.05 Å outwards. At a charge of 0, with one unpaired electron and 44% of the atoms' spin on one Au, four La and two Bi, its 3 nearest Au (at first 2.91 Å away) move about 0.1 Å inwards, and its 3 nearest La (at first 3.53 Å away) move about 0.05 Å outwards. At a charge of −1, its 3 nearest Au (at first 2.91 Å away) move about 0.1 Å inwards, and its 3 nearest La (at first 3.53 Å away) move by under 0.05 Å on average.", "At a charge of 0 the defect can capture a hole from the valence-band top, which frees 0.48 eV. The atoms then move, by 2.3 amu^½ Å in mass-weighted distance, and give 0.05 eV to phonons, so the emission peaks at 0.43 eV. They relax too little within the cell for the phonons' energy to be told from noise, but by a classical estimate the band is 0.12 eV wide at half its height at 300 K. As it came, that energy is 11 meV, for a Huang–Rhys factor of 5.0, which is only for information. The two states' parabolas cross 0.86 eV up, which is the classical barrier to capture without light. Any error in HSE06's gap passes into these energies. With so little relaxation the barrier can't be told from noise either. In our tests in GaN, this method's emission peaks were 0.15 to 0.9 eV too low.", "Much of the conduction-band bottom lies on La, whose 4f levels r²SCAN+rVV10 misplaces, so the defect's levels are less sure than usual. Not every starting structure settled in the search for a distortion that traps an electron at a charge of +3, so a lower state at a charge of +2 may have been missed.", "These further numbers aren't settled. A state at a charge of +2 isn't counted, since a carrier is too loosely held for this method to be trusted on its energy. If it is counted, then by r²SCAN+rVV10's own states, at +3, +2, +1, 0, −1, −2 and −3, (+2/+1) lies 0.08 eV above the valence-band top. A carrier in a wide orbital is counted from its band edge there, and moves with it from r²SCAN to HSE06. The energy of so spread a hole depends on the cell. At its one k-point, the perfect crystal's highest filled level lies 0.10 eV below the valence-band top.", "At a charge of −2 and −3, where it isn't stable, the last carriers may be the band's own, which only so small a cell holds near the defect. The charge 0 is stable by only 0.04 eV, which is within this method's error, so it may not be stable at all."]}, "run_times": {"this_property": ["Our DFT code, r²SCAN single point, 2 runs (20 atoms): 20 s (3×3×3 k-mesh) and 44 s (5×5×5 k-mesh) on 4 vCPUs (AMD EPYC).", "Our DFT code, r²SCAN single point with band energies, 2 runs (20 atoms, 4×4×4 k-mesh): 18 s (bands at 20 k-points) and 32 s (bands at 28 k-points) on 16 vCPUs (AMD EPYC).", "Our DFT code, r²SCAN single point with band energies (20 atoms, 4×4×4 k-mesh, bands at 12 k-points): 56 s on 4 vCPUs (AMD EPYC).", "Our DFT code, HSE06 single point with band energies (20 atoms, 3×3×3 k-mesh, bands at 3 k-points): 4.8 min on 16 vCPUs (AMD EPYC).", "Our DFT code, r²SCAN single point with band energies (20 atoms, 32 k-points, bands at 4 k-points): 32 s on 4 vCPUs (AMD EPYC).", "Our DFT code, r²SCAN DFPT Γ-point phonons, permittivity and Born charges with their ground state (20 atoms, 5×5×5 k-mesh, further k-points of its own for the field's response): 5.3 min on 16 vCPUs (AMD EPYC).", "pydefect, finite-size charge corrections, 23 runs: 2 to 3 s each on 4 vCPUs (AMD EPYC), summing to 57 s.", "Its runs, timed or not, include those on the perfect crystal, and any on an element, but not those behind its hull of competing phases."]}}